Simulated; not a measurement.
{"material": "amorphous Hf₀.₆Sc₀.₄O₁.₃₁N₀.₃₃ on 4H-SiC", "family": "amorphous insulators on GaN and silicon carbide", "design": {"channel": "4H-SiC", "host": "Hf", "guest": "Sc", "share": 0.4, "nitrogen": 0.2}, "what": "one periodic stack of amorphous Hf₀.₆Sc₀.₄O₁.₃₁N₀.₃₃ and 4H-SiC(0001), with two interfaces", "formula": "Hf23Sc15C120H24N15O58Si120", "method": "Quenched from the melt with the learned potential PET-MAD, and partly relaxed in r²SCAN with the channel's inner planes held. The barriers use this stack's line-up, HSE06 edges for the channel, and dielectric-dependent PBE0 edges for the vibrating glass. The channel is two mirrored halves, whose backs are capped with hydrogen and face each other across a gap.", "check_against_measurements": {"summary": "Barriers for holes were compared with 18 photoemission values from three groups, mostly of simple oxides on GaN. A change of insulator within one group's values was 0.63 eV off, against 1.03 eV for predicting no change, but among the metal oxides alone it was hardly better than predicting no change. Barriers for electrons failed the same check (1.6 eV off, no better than no change), and oxynitrides, the interface's own dipole and the other properties are unchecked.", "properties": {"barrier for holes": {"bar": "missed, with an error in a change of 0.63 eV, where 0.5 was allowed and predicting no change gives 1.03", "least_change_taken_as_resolved": "0.65 eV"}}, "failed": {"barrier for electrons": "an error in a change of 1.63 eV, against a bar of 0.50 and 1.60 for predicting no change"}}, "known_limit": "Against 12 measured cases on GaN and SiC, ten of this method's conduction edges were within about 0.8 eV, as often high as low. MgO's was about 3 eV too low, and that of an oxide of Al and Ti 1.5 eV too high. So a change in the barrier for electrons between insulators was no better than predicting none.", "caveats": ["By our own rule, a cell is partly crystallised if its cations' strongest Bragg peak is over half a perfect crystal's. Glassy ones have 0.15 to 0.4 of it, and some lie between.", "The hybrid's gaps of these glasses can miss those of real films by about 2 eV either way. Silica's is 9.9 eV against a measured 8.9 (Afanas'ev and Stesmans, 2000), and MgO's barriers on GaN are 2.3 eV for holes and 0.1 for electrons, against a measured 1.2 and 2.8 (Supardan and colleagues, 2019)."], "against_photoemission": "This very pair wasn't compared. In the check's HfO₂ on 4H-SiC, the insulator's conduction edge over the channel's valence edge is 0.23 eV above one group's measured value, and the barrier for holes is 0.57 eV above one group's measured value. Nitrogen moves the valence edge, and this design may miss by another amount.", "quench_ps": 13.8, "partly_crystallised": false, "strongest_bragg_peak_of_the_cations": 0.372, "barriers_ev": {"electrons": 0.098, "holes": 1.348}, "r2scan_gap_at_one_k_point_ev": 2.312, "largest_force_left_ev_angstrom": 0.079, "structure_from_learned_potential": {"lattice_angstrom": [[9.228, 5.328, 0.0], [-9.228, 5.328, 0.0], [0.0, 0.0, 43.734]], "sites_fractional": [["Si", 0.9999, 0.5053, 0.6279], ["Si", 0.1632, 0.8364, 0.6286], ["Si", 0.0045, 0.0091, 0.6243], ["Si", 0.172, 0.3409, 0.6266], ["Si", 0.3295, 0.6718, 0.627], ["Si", 0.3362, 0.1738, 0.6279], ["Si", 0.5042, 0.5057, 0.6269], ["Si", 0.6654, 0.8344, 0.6246], ["Si", 0.5003, 0.0023, 0.6276], ["Si", 0.668, 0.3362, 0.6252], ["Si", 0.8323, 0.6726, 0.6255], ["Si", 0.8342, 0.1725, 0.6265], ["C", 0.1637, 0.6705, 0.6129], ["C", 0.3331, 0.003, 0.6138], ["C", 0.1715, 0.1749, 0.6118], ["C", 0.3357, 0.5072, 0.6126], ["C", 0.4977, 0.8361, 0.6124], ["C", 0.5019, 0.3368, 0.612], ["C", 0.6672, 0.6702, 0.611], ["C", 0.8341, 0.0055, 0.6121], ["C", 0.6664, 0.1681, 0.6123], ["C", 0.8346, 0.5042, 0.6126], ["C", 0.001, 0.8389, 0.6118], ["C", 0.0018, 0.3386, 0.6135], ["Si", 0.1659, 0.6673, 0.5694], ["Si", 0.3332, 0.0003, 0.5699], ["Si", 0.1682, 0.1684, 0.5688], ["Si", 0.3338, 0.5013, 0.5693], ["Si", 0.4989, 0.8335, 0.5691], ["Si", 0.5, 0.3336, 0.5691], ["Si", 0.6665, 0.6668, 0.5685], ["Si", 0.8334, 0.0011, 0.5688], ["Si", 0.6661, 0.1663, 0.569], ["Si", 0.8338, 0.5008, 0.5691], ["Si", 0.0006, 0.8342, 0.5689], ["Si", 0.0004, 0.3345, 0.5694], ["C", 0.1667, 0.5, 0.5548], ["C", 0.3333, 0.8333, 0.5548], ["C", 0.1667, 1.0, 0.5548], ["C", 0.3333, 0.3333, 0.5548], ["C", 0.5, 0.6667, 0.5548], ["C", 0.5, 0.1667, 0.5548], ["C", 0.6667, 0.5, 0.5548], ["C", 0.8333, 0.8333, 0.5548], ["C", 0.6667, 1.0, 0.5548], ["C", 0.8333, 0.3333, 0.5548], ["C", 0.0, 0.6667, 0.5548], ["C", 0.0, 0.1667, 0.5548], ["Si", 0.1667, 0.5, 0.5115], ["Si", 0.3333, 0.8333, 0.5115], ["Si", 0.1667, 1.0, 0.5115], ["Si", 0.3333, 0.3333, 0.5115], ["Si", 0.5, 0.6667, 0.5115], ["Si", 0.5, 0.1667, 0.5115], ["Si", 0.6667, 0.5, 0.5115], ["Si", 0.8333, 0.8333, 0.5115], ["Si", 0.6667, 1.0, 0.5115], ["Si", 0.8333, 0.3333, 0.5115], ["Si", 0.0, 0.6667, 0.5115], ["Si", 0.0, 0.1667, 0.5115], ["C", 0.1667, 0.6667, 0.497], ["C", 0.3333, 0.0, 0.497], ["C", 0.1667, 0.1667, 0.497], ["C", 0.3333, 0.5, 0.497], ["C", 0.5, 0.8333, 0.497], ["C", 0.5, 0.3333, 0.497], ["C", 0.6667, 0.6667, 0.497], ["C", 0.8333, 0.0, 0.497], ["C", 0.6667, 0.1667, 0.497], ["C", 0.8333, 0.5, 0.497], ["C", 0.0, 0.8333, 0.497], ["C", 0.0, 0.3333, 0.497], ["Si", 0.1667, 0.6667, 0.4539], ["Si", 0.3333, 0.0, 0.4539], ["Si", 0.1667, 0.1667, 0.4539], ["Si", 0.3333, 0.5, 0.4539], ["Si", 0.5, 0.8333, 0.4539], ["Si", 0.5, 0.3333, 0.4539], ["Si", 0.6667, 0.6667, 0.4539], ["Si", 0.8333, 0.0, 0.4539], ["Si", 0.6667, 0.1667, 0.4539], ["Si", 0.8333, 0.5, 0.4539], ["Si", 0.0, 0.8333, 0.4539], ["Si", 0.0, 0.3333, 0.4539], ["C", 1.0, 0.5, 0.4396], ["C", 0.1667, 0.8333, 0.4396], ["C", 0.0, 0.0, 0.4396], ["C", 0.1667, 0.3333, 0.4396], ["C", 0.3333, 0.6667, 0.4396], ["C", 0.3333, 0.1667, 0.4396], ["C", 0.5, 0.5, 0.4396], ["C", 0.6667, 0.8333, 0.4396], ["C", 0.5, 1.0, 0.4396], ["C", 0.6667, 0.3333, 0.4396], ["C", 0.8333, 0.6667, 0.4396], ["C", 0.8333, 0.1667, 0.4396], ["Si", 1.0, 0.5, 0.3963], ["Si", 0.1667, 0.8333, 0.3963], ["Si", 0.0, 0.0, 0.3963], ["Si", 0.1667, 0.3333, 0.3963], ["Si", 0.3333, 0.6667, 0.3963], ["Si", 0.3333, 0.1667, 0.3963], ["Si", 0.5, 0.5, 0.3963], ["Si", 0.6667, 0.8333, 0.3963], ["Si", 0.5, 1.0, 0.3963], ["Si", 0.6667, 0.3333, 0.3963], ["Si", 0.8333, 0.6667, 0.3963], ["Si", 0.8333, 0.1667, 0.3963], ["C", 0.1667, 0.6667, 0.3819], ["C", 0.3333, 0.0, 0.3819], ["C", 0.1667, 0.1667, 0.3819], ["C", 0.3333, 0.5, 0.3819], ["C", 0.5, 0.8333, 0.3819], ["C", 0.5, 0.3333, 0.3819], ["C", 0.6667, 0.6667, 0.3819], ["C", 0.8333, 0.0, 0.3819], ["C", 0.6667, 0.1667, 0.3819], ["C", 0.8333, 0.5, 0.3819], ["C", 0.0, 0.8333, 0.3819], ["C", 0.0, 0.3333, 0.3819], ["H", 0.1667, 0.6667, 0.3574], ["H", 0.3333, 0.0, 0.3574], ["H", 0.1667, 0.1667, 0.3574], ["H", 0.3333, 0.5, 0.3574], ["H", 0.5, 0.8333, 0.3574], ["H", 0.5, 0.3333, 0.3574], ["H", 0.6667, 0.6667, 0.3574], ["H", 0.8333, 0.0, 0.3574], ["H", 0.6667, 0.1667, 0.3574], ["H", 0.8333, 0.5, 0.3574], ["H", 0.0, 0.8333, 0.3574], ["H", 0.0, 0.3333, 0.3574], ["Si", 0.998, 0.4965, 0.9976], ["Si", 0.163, 0.8312, 0.9998], ["Si", 0.9933, 0.9923, 0.0008], ["Si", 0.1642, 0.3283, 0.9985], ["Si", 0.3291, 0.6626, 0.9994], ["Si", 0.331, 0.1641, 0.0], ["Si", 0.4984, 0.4964, 0.9993], ["Si", 0.6636, 0.8298, 0.9985], ["Si", 0.493, 0.9919, 0.0001], ["Si", 0.6629, 0.3295, 0.9991], ["Si", 0.8292, 0.6609, 0.9985], ["Si", 0.8323, 0.1635, 0.0005], ["C", 0.1635, 0.6632, 0.0136], ["C", 0.3298, 0.9977, 0.0143], ["C", 0.1631, 0.1622, 0.0141], ["C", 0.3313, 0.4964, 0.0133], ["C", 0.4964, 0.8275, 0.0139], ["C", 0.4977, 0.3309, 0.014], ["C", 0.6643, 0.6632, 0.0134], ["C", 0.8289, 0.996, 0.0143], ["C", 0.6634, 0.1625, 0.0138], ["C", 0.8315, 0.4962, 0.0132], ["C", 0.9947, 0.827, 0.0141], ["C", 0.9994, 0.3316, 0.0136], ["Si", 0.166, 0.6658, 0.0571], ["Si", 0.3326, 0.9997, 0.0575], ["Si", 0.1661, 0.1661, 0.0573], ["Si", 0.333, 0.4995, 0.0571], ["Si", 0.4993, 0.8321, 0.0573], ["Si", 0.4998, 0.3331, 0.0574], ["Si", 0.6663, 0.6661, 0.0571], ["Si", 0.8323, 0.9992, 0.0575], ["Si", 0.6662, 0.1662, 0.0573], ["Si", 0.8334, 0.4996, 0.0569], ["Si", 0.9988, 0.8318, 0.0574], ["Si", 0.0002, 0.3335, 0.0571], ["C", 0.1667, 0.5, 0.0718], ["C", 0.3333, 0.8333, 0.0718], ["C", 0.1667, 1.0, 0.0718], ["C", 0.3333, 0.3333, 0.0718], ["C", 0.5, 0.6667, 0.0718], ["C", 0.5, 0.1667, 0.0718], ["C", 0.6667, 0.5, 0.0718], ["C", 0.8333, 0.8333, 0.0718], ["C", 0.6667, 1.0, 0.0718], ["C", 0.8333, 0.3333, 0.0718], ["C", 0.0, 0.6667, 0.0718], ["C", 0.0, 0.1667, 0.0718], ["Si", 0.1667, 0.5, 0.1151], ["Si", 0.3333, 0.8333, 0.1151], ["Si", 0.1667, 1.0, 0.1151], ["Si", 0.3333, 0.3333, 0.1151], ["Si", 0.5, 0.6667, 0.1151], ["Si", 0.5, 0.1667, 0.1151], ["Si", 0.6667, 0.5, 0.1151], ["Si", 0.8333, 0.8333, 0.1151], ["Si", 0.6667, 1.0, 0.1151], ["Si", 0.8333, 0.3333, 0.1151], ["Si", 0.0, 0.6667, 0.1151], ["Si", 0.0, 0.1667, 0.1151], ["C", 0.1667, 0.6667, 0.1296], ["C", 0.3333, 0.0, 0.1296], ["C", 0.1667, 0.1667, 0.1296], ["C", 0.3333, 0.5, 0.1296], ["C", 0.5, 0.8333, 0.1296], ["C", 0.5, 0.3333, 0.1296], ["C", 0.6667, 0.6667, 0.1296], ["C", 0.8333, 0.0, 0.1296], ["C", 0.6667, 0.1667, 0.1296], ["C", 0.8333, 0.5, 0.1296], ["C", 0.0, 0.8333, 0.1296], ["C", 0.0, 0.3333, 0.1296], ["Si", 0.1667, 0.6667, 0.1727], ["Si", 0.3333, 0.0, 0.1727], ["Si", 0.1667, 0.1667, 0.1727], ["Si", 0.3333, 0.5, 0.1727], ["Si", 0.5, 0.8333, 0.1727], ["Si", 0.5, 0.3333, 0.1727], ["Si", 0.6667, 0.6667, 0.1727], ["Si", 0.8333, 0.0, 0.1727], ["Si", 0.6667, 0.1667, 0.1727], ["Si", 0.8333, 0.5, 0.1727], ["Si", 0.0, 0.8333, 0.1727], ["Si", 0.0, 0.3333, 0.1727], ["C", 1.0, 0.5, 0.187], ["C", 0.1667, 0.8333, 0.187], ["C", 0.0, 0.0, 0.187], ["C", 0.1667, 0.3333, 0.187], ["C", 0.3333, 0.6667, 0.187], ["C", 0.3333, 0.1667, 0.187], ["C", 0.5, 0.5, 0.187], ["C", 0.6667, 0.8333, 0.187], ["C", 0.5, 1.0, 0.187], ["C", 0.6667, 0.3333, 0.187], ["C", 0.8333, 0.6667, 0.187], ["C", 0.8333, 0.1667, 0.187], ["Si", 1.0, 0.5, 0.2303], ["Si", 0.1667, 0.8333, 0.2303], ["Si", 0.0, 0.0, 0.2303], ["Si", 0.1667, 0.3333, 0.2303], ["Si", 0.3333, 0.6667, 0.2303], ["Si", 0.3333, 0.1667, 0.2303], ["Si", 0.5, 0.5, 0.2303], ["Si", 0.6667, 0.8333, 0.2303], ["Si", 0.5, 1.0, 0.2303], ["Si", 0.6667, 0.3333, 0.2303], ["Si", 0.8333, 0.6667, 0.2303], ["Si", 0.8333, 0.1667, 0.2303], ["C", 0.1667, 0.6667, 0.2447], ["C", 0.3333, 0.0, 0.2447], ["C", 0.1667, 0.1667, 0.2447], ["C", 0.3333, 0.5, 0.2447], ["C", 0.5, 0.8333, 0.2447], ["C", 0.5, 0.3333, 0.2447], ["C", 0.6667, 0.6667, 0.2447], ["C", 0.8333, 0.0, 0.2447], ["C", 0.6667, 0.1667, 0.2447], ["C", 0.8333, 0.5, 0.2447], ["C", 0.0, 0.8333, 0.2447], ["C", 0.0, 0.3333, 0.2447], ["H", 0.1667, 0.6667, 0.2692], ["H", 0.3333, 0.0, 0.2692], ["H", 0.1667, 0.1667, 0.2692], ["H", 0.3333, 0.5, 0.2692], ["H", 0.5, 0.8333, 0.2692], ["H", 0.5, 0.3333, 0.2692], ["H", 0.6667, 0.6667, 0.2692], ["H", 0.8333, 0.0, 0.2692], ["H", 0.6667, 0.1667, 0.2692], ["H", 0.8333, 0.5, 0.2692], ["H", 0.0, 0.8333, 0.2692], ["H", 0.0, 0.3333, 0.2692], ["O", 0.2881, 0.8495, 0.726], ["N", 0.8085, 0.2994, 0.9075], ["Hf", 0.0996, 0.9123, 0.7582], ["Hf", 0.3394, 0.0115, 0.6922], ["O", 0.6916, 0.9582, 0.7914], ["Hf", 0.0515, 0.1105, 0.8124], ["O", 0.3431, 0.4761, 0.8499], ["Sc", 0.1428, 0.7107, 0.8199], ["O", 0.0684, 0.2468, 0.7269], ["O", 0.8983, 0.9345, 0.8331], ["O", 0.857, 0.9588, 0.7112], ["Sc", 0.6207, 0.2292, 0.7557], ["N", 0.7107, 0.4248, 0.7222], ["O", 0.8263, 0.18, 0.665], ["O", 0.5855, 0.8969, 0.7272], ["N", 0.9968, 0.4956, 0.9575], ["O", 0.0164, 0.025, 0.6618], ["N", 0.3433, 0.1812, 0.6675], ["O", 0.4878, 0.9829, 0.9632], ["Hf", 0.3986, 0.1844, 0.8159], ["O", 0.8374, 0.8255, 0.8931], ["N", 0.0154, 0.1611, 0.9047], ["O", 0.4457, 0.0681, 0.8462], ["O", 0.2202, 0.0785, 0.7871], ["N", 0.6493, 0.9965, 0.8661], ["Hf", 0.703, 0.9899, 0.6913], ["O", 0.6632, 0.4996, 0.9041], ["Hf", 0.1334, 0.4106, 0.756], ["Hf", 0.935, 0.7261, 0.869], ["Sc", 0.706, 0.7173, 0.9305], ["O", 0.1709, 0.4653, 0.9043], ["O", 0.3249, 0.8191, 0.9035], ["O", 0.8341, 0.6853, 0.6625], ["Hf", 0.4954, 0.4813, 0.7618], ["O", 0.4057, 0.4063, 0.7208], ["O", 0.3585, 0.7993, 0.7906], ["O", 0.3181, 0.6524, 0.9609], ["Hf", 0.9596, 0.8432, 0.6901], ["Hf", 0.5298, 0.9506, 0.8182], ["O", 0.7344, 0.2774, 0.8334], ["O", 0.9946, 0.5034, 0.6667], ["O", 0.1622, 0.8314, 0.9627], ["Sc", 0.6452, 0.1408, 0.9423], ["O", 0.6625, 0.839, 0.6616], ["Hf", 0.4093, 0.7715, 0.7489], ["Hf", 0.5513, 0.5444, 0.8668], ["O", 0.991, 0.4784, 0.7281], ["N", 0.0017, 0.228, 0.8435], ["Hf", 0.9914, 0.3131, 0.9314], ["Sc", 0.9415, 0.3537, 0.8182], ["Hf", 0.2904, 0.9599, 0.8808], ["Sc", 0.8445, 0.058, 0.7538], ["Sc", 0.8597, 0.017, 0.8732], ["O", 0.3103, 0.6676, 0.6649], ["Sc", 0.1668, 0.6956, 0.9354], ["Hf", 0.5278, 0.3566, 0.6917], ["Hf", 0.8293, 0.35, 0.697], ["O", 0.5007, 0.1495, 0.9056], ["Sc", 0.7304, 0.4597, 0.8185], ["N", 0.1519, 0.832, 0.6684], ["Hf", 0.1392, 0.6662, 0.7013], ["O", 0.33, 0.1727, 0.9619], ["O", 0.5058, 0.002, 0.6662], ["N", 0.2712, 0.5863, 0.7263], ["O", 0.4759, 0.1647, 0.7208], ["O", 0.9445, 0.5557, 0.8366], ["O", 0.8164, 0.6478, 0.9603], ["O", 0.6668, 0.8252, 0.9614], ["N", 0.5115, 0.6481, 0.9036], ["O", 0.1373, 0.5177, 0.7988], ["O", 0.9886, 0.6504, 0.9055], ["Hf", 0.3434, 0.51, 0.9332], ["O", 0.3501, 0.7643, 0.8433], ["O", 0.6778, 0.3352, 0.6633], ["O", 0.7236, 0.6069, 0.7778], ["O", 0.5243, 0.3299, 0.7821], ["O", 0.7471, 0.6359, 0.8417], ["O", 0.8166, 0.3924, 0.7807], ["O", 0.0446, 0.7324, 0.7816], ["O", 0.5328, 0.366, 0.8419], ["O", 0.833, 0.1669, 0.9624], ["O", 0.5643, 0.7184, 0.8363], ["O", 0.183, 0.3489, 0.6646], ["Sc", 0.4878, 0.3093, 0.9313], ["O", 0.3381, 0.3349, 0.9065], ["Hf", 0.8673, 0.5663, 0.7531], ["Sc", 0.4747, 0.7918, 0.8804], ["N", 0.5119, 0.5071, 0.6653], ["O", 0.7606, 0.1753, 0.7251], ["O", 0.2981, 0.4064, 0.7802], ["O", 0.2287, 0.1793, 0.8414], ["O", 0.1573, 0.0179, 0.7157], ["Hf", 0.1376, 0.1212, 0.9368], ["Hf", 0.1748, 0.3039, 0.8726], ["Hf", 0.6588, 0.1905, 0.8737], ["O", 0.4964, 0.4928, 0.9605], ["O", 0.5103, 0.6704, 0.7748], ["O", 0.987, 0.9829, 0.9635], ["N", 0.6561, 0.3253, 0.9595], ["N", 0.1279, 0.8501, 0.85], ["Hf", 0.8255, 0.4857, 0.9315], ["O", 0.1813, 0.0147, 0.9062], ["Sc", 0.7294, 0.7841, 0.8059], ["O", 0.9767, 0.225, 0.7828], ["Sc", 0.1444, 0.1801, 0.6937], ["Sc", 0.3579, 0.6011, 0.8144], ["Sc", 0.3531, 0.5248, 0.6872], ["N", 0.1643, 0.3226, 0.9589], ["N", 0.991, 0.732, 0.723], ["O", 0.9403, 0.9474, 0.7723], ["O", 0.5074, 0.0874, 0.7897]]}, "structure_after_r2scan": {"lattice_angstrom": [[9.228, 5.328, 0.0], [-9.228, 5.328, 0.0], [0.0, 0.0, 43.734]], "sites_fractional": [["Si", 0.003, 0.5052, 0.6278], ["Si", 0.1693, 0.8356, 0.6277], ["Si", 0.003, 0.0042, 0.6239], ["Si", 0.1699, 0.3366, 0.6262], ["Si", 0.3308, 0.6663, 0.6283], ["Si", 0.3379, 0.1747, 0.6285], ["Si", 0.5021, 0.5036, 0.6273], ["Si", 0.6689, 0.8348, 0.6262], ["Si", 0.5036, 0.0022, 0.6281], ["Si", 0.6705, 0.3362, 0.6255], ["Si", 0.8322, 0.6677, 0.6256], ["Si", 0.8365, 0.1734, 0.6262], ["C", 0.1677, 0.6692, 0.613], ["C", 0.3366, 0.0039, 0.614], ["C", 0.1707, 0.171, 0.6119], ["C", 0.3345, 0.5036, 0.6125], ["C", 0.4995, 0.8337, 0.6138], ["C", 0.5038, 0.3367, 0.6123], ["C", 0.668, 0.6696, 0.6118], ["C", 0.8348, 0.0047, 0.6121], ["C", 0.6679, 0.1678, 0.6124], ["C", 0.8365, 0.5025, 0.6123], ["C", 0.0022, 0.835, 0.612], ["C", 0.0027, 0.3384, 0.613], ["Si", 0.1667, 0.6668, 0.5695], ["Si", 0.334, 0.0008, 0.5699], ["Si", 0.1682, 0.1678, 0.5689], ["Si", 0.3336, 0.5009, 0.5694], ["Si", 0.4992, 0.8328, 0.5697], ["Si", 0.5003, 0.3336, 0.5693], ["Si", 0.6665, 0.6669, 0.569], ["Si", 0.8332, 0.0009, 0.5688], ["Si", 0.6663, 0.1663, 0.5691], ["Si", 0.8341, 0.5004, 0.569], ["Si", 0.0006, 0.8333, 0.5689], ["Si", 0.0005, 0.3345, 0.5693], ["C", 0.1667, 0.5, 0.5548], ["C", 0.3333, 0.8333, 0.5548], ["C", 0.1667, 1.0, 0.5548], ["C", 0.3333, 0.3333, 0.5548], ["C", 0.5, 0.6667, 0.5548], ["C", 0.5, 0.1667, 0.5548], ["C", 0.6667, 0.5, 0.5548], ["C", 0.8333, 0.8333, 0.5548], ["C", 0.6667, 1.0, 0.5548], ["C", 0.8333, 0.3333, 0.5548], ["C", 0.0, 0.6667, 0.5548], ["C", 0.0, 0.1667, 0.5548], ["Si", 0.1667, 0.5, 0.5115], ["Si", 0.3333, 0.8333, 0.5115], ["Si", 0.1667, 1.0, 0.5115], ["Si", 0.3333, 0.3333, 0.5115], ["Si", 0.5, 0.6667, 0.5115], ["Si", 0.5, 0.1667, 0.5115], ["Si", 0.6667, 0.5, 0.5115], ["Si", 0.8333, 0.8333, 0.5115], ["Si", 0.6667, 1.0, 0.5115], ["Si", 0.8333, 0.3333, 0.5115], ["Si", 0.0, 0.6667, 0.5115], ["Si", 0.0, 0.1667, 0.5115], ["C", 0.1667, 0.6667, 0.497], ["C", 0.3333, 0.0, 0.497], ["C", 0.1667, 0.1667, 0.497], ["C", 0.3333, 0.5, 0.497], ["C", 0.5, 0.8333, 0.497], ["C", 0.5, 0.3333, 0.497], ["C", 0.6667, 0.6667, 0.497], ["C", 0.8333, 0.0, 0.497], ["C", 0.6667, 0.1667, 0.497], ["C", 0.8333, 0.5, 0.497], ["C", 0.0, 0.8333, 0.497], ["C", 0.0, 0.3333, 0.497], ["Si", 0.1667, 0.6667, 0.4539], ["Si", 0.3333, 0.0, 0.4539], ["Si", 0.1667, 0.1667, 0.4539], ["Si", 0.3333, 0.5, 0.4539], ["Si", 0.5, 0.8333, 0.4539], ["Si", 0.5, 0.3333, 0.4539], ["Si", 0.6667, 0.6667, 0.4539], ["Si", 0.8333, 0.0, 0.4539], ["Si", 0.6667, 0.1667, 0.4539], ["Si", 0.8333, 0.5, 0.4539], ["Si", 0.0, 0.8333, 0.4539], ["Si", 0.0, 0.3333, 0.4539], ["C", 1.0, 0.5, 0.4396], ["C", 0.1667, 0.8333, 0.4396], ["C", 0.0, 0.0, 0.4396], ["C", 0.1667, 0.3333, 0.4396], ["C", 0.3333, 0.6667, 0.4396], ["C", 0.3333, 0.1667, 0.4396], ["C", 0.5, 0.5, 0.4396], ["C", 0.6667, 0.8333, 0.4396], ["C", 0.5, 1.0, 0.4396], ["C", 0.6667, 0.3333, 0.4396], ["C", 0.8333, 0.6667, 0.4396], ["C", 0.8333, 0.1667, 0.4396], ["Si", 1.0, 0.5, 0.3963], ["Si", 0.1667, 0.8333, 0.3963], ["Si", 0.0, 0.0, 0.3963], ["Si", 0.1667, 0.3333, 0.3963], ["Si", 0.3333, 0.6667, 0.3963], ["Si", 0.3333, 0.1667, 0.3963], ["Si", 0.5, 0.5, 0.3963], ["Si", 0.6667, 0.8333, 0.3963], ["Si", 0.5, 1.0, 0.3963], ["Si", 0.6667, 0.3333, 0.3963], ["Si", 0.8333, 0.6667, 0.3963], ["Si", 0.8333, 0.1667, 0.3963], ["C", 0.1667, 0.6667, 0.3819], ["C", 0.3333, 0.0, 0.3819], ["C", 0.1667, 0.1667, 0.3819], ["C", 0.3333, 0.5, 0.3819], ["C", 0.5, 0.8333, 0.3819], ["C", 0.5, 0.3333, 0.3819], ["C", 0.6667, 0.6667, 0.3819], ["C", 0.8333, 0.0, 0.3819], ["C", 0.6667, 0.1667, 0.3819], ["C", 0.8333, 0.5, 0.3819], ["C", 0.0, 0.8333, 0.3819], ["C", 0.0, 0.3333, 0.3819], ["H", 0.1667, 0.6667, 0.3574], ["H", 0.3333, 0.0, 0.3574], ["H", 0.1667, 0.1667, 0.3574], ["H", 0.3333, 0.5, 0.3574], ["H", 0.5, 0.8333, 0.3574], ["H", 0.5, 0.3333, 0.3574], ["H", 0.6667, 0.6667, 0.3574], ["H", 0.8333, 0.0, 0.3574], ["H", 0.6667, 0.1667, 0.3574], ["H", 0.8333, 0.5, 0.3574], ["H", 0.0, 0.8333, 0.3574], ["H", 0.0, 0.3333, 0.3574], ["Si", 0.9989, 0.4974, 0.9979], ["Si", 0.1639, 0.8314, 0.0002], ["Si", 0.995, 0.9937, 0.001], ["Si", 0.1639, 0.328, 0.9988], ["Si", 0.3299, 0.6635, 0.9999], ["Si", 0.3312, 0.164, 0.0004], ["Si", 0.4985, 0.4967, 0.0], ["Si", 0.6645, 0.8305, 0.9991], ["Si", 0.494, 0.9927, 0.0006], ["Si", 0.6636, 0.3301, 0.9995], ["Si", 0.8298, 0.6617, 0.9992], ["Si", 0.8325, 0.1636, 0.0007], ["C", 0.1644, 0.6638, 0.014], ["C", 0.3306, 0.9981, 0.0146], ["C", 0.1639, 0.1625, 0.0144], ["C", 0.3314, 0.4968, 0.0135], ["C", 0.4972, 0.8282, 0.0142], ["C", 0.4979, 0.331, 0.0143], ["C", 0.6647, 0.6636, 0.0138], ["C", 0.8302, 0.9968, 0.0144], ["C", 0.6641, 0.1629, 0.014], ["C", 0.8321, 0.4969, 0.0135], ["C", 0.9957, 0.828, 0.0143], ["C", 0.9992, 0.3316, 0.0137], ["Si", 0.166, 0.6658, 0.0572], ["Si", 0.3327, 0.9998, 0.0576], ["Si", 0.1662, 0.1661, 0.0574], ["Si", 0.3329, 0.4994, 0.0572], ["Si", 0.4995, 0.8321, 0.0574], ["Si", 0.4998, 0.3331, 0.0575], ["Si", 0.6663, 0.6661, 0.0572], ["Si", 0.8325, 0.9994, 0.0575], ["Si", 0.6663, 0.1662, 0.0573], ["Si", 0.8334, 0.4995, 0.057], ["Si", 0.9989, 0.8319, 0.0574], ["Si", 0.0001, 0.3334, 0.0571], ["C", 0.1667, 0.5, 0.0718], ["C", 0.3333, 0.8333, 0.0718], ["C", 0.1667, 1.0, 0.0718], ["C", 0.3333, 0.3333, 0.0718], ["C", 0.5, 0.6667, 0.0718], ["C", 0.5, 0.1667, 0.0718], ["C", 0.6667, 0.5, 0.0718], ["C", 0.8333, 0.8333, 0.0718], ["C", 0.6667, 1.0, 0.0718], ["C", 0.8333, 0.3333, 0.0718], ["C", 0.0, 0.6667, 0.0718], ["C", 0.0, 0.1667, 0.0718], ["Si", 0.1667, 0.5, 0.1151], ["Si", 0.3333, 0.8333, 0.1151], ["Si", 0.1667, 1.0, 0.1151], ["Si", 0.3333, 0.3333, 0.1151], ["Si", 0.5, 0.6667, 0.1151], ["Si", 0.5, 0.1667, 0.1151], ["Si", 0.6667, 0.5, 0.1151], ["Si", 0.8333, 0.8333, 0.1151], ["Si", 0.6667, 1.0, 0.1151], ["Si", 0.8333, 0.3333, 0.1151], ["Si", 0.0, 0.6667, 0.1151], ["Si", 0.0, 0.1667, 0.1151], ["C", 0.1667, 0.6667, 0.1296], ["C", 0.3333, 0.0, 0.1296], ["C", 0.1667, 0.1667, 0.1296], ["C", 0.3333, 0.5, 0.1296], ["C", 0.5, 0.8333, 0.1296], ["C", 0.5, 0.3333, 0.1296], ["C", 0.6667, 0.6667, 0.1296], ["C", 0.8333, 0.0, 0.1296], ["C", 0.6667, 0.1667, 0.1296], ["C", 0.8333, 0.5, 0.1296], ["C", 0.0, 0.8333, 0.1296], ["C", 0.0, 0.3333, 0.1296], ["Si", 0.1667, 0.6667, 0.1727], ["Si", 0.3333, 0.0, 0.1727], ["Si", 0.1667, 0.1667, 0.1727], ["Si", 0.3333, 0.5, 0.1727], ["Si", 0.5, 0.8333, 0.1727], ["Si", 0.5, 0.3333, 0.1727], ["Si", 0.6667, 0.6667, 0.1727], ["Si", 0.8333, 0.0, 0.1727], ["Si", 0.6667, 0.1667, 0.1727], ["Si", 0.8333, 0.5, 0.1727], ["Si", 0.0, 0.8333, 0.1727], ["Si", 0.0, 0.3333, 0.1727], ["C", 1.0, 0.5, 0.187], ["C", 0.1667, 0.8333, 0.187], ["C", 0.0, 0.0, 0.187], ["C", 0.1667, 0.3333, 0.187], ["C", 0.3333, 0.6667, 0.187], ["C", 0.3333, 0.1667, 0.187], ["C", 0.5, 0.5, 0.187], ["C", 0.6667, 0.8333, 0.187], ["C", 0.5, 1.0, 0.187], ["C", 0.6667, 0.3333, 0.187], ["C", 0.8333, 0.6667, 0.187], ["C", 0.8333, 0.1667, 0.187], ["Si", 1.0, 0.5, 0.2303], ["Si", 0.1667, 0.8333, 0.2303], ["Si", 0.0, 0.0, 0.2303], ["Si", 0.1667, 0.3333, 0.2303], ["Si", 0.3333, 0.6667, 0.2303], ["Si", 0.3333, 0.1667, 0.2303], ["Si", 0.5, 0.5, 0.2303], ["Si", 0.6667, 0.8333, 0.2303], ["Si", 0.5, 1.0, 0.2303], ["Si", 0.6667, 0.3333, 0.2303], ["Si", 0.8333, 0.6667, 0.2303], ["Si", 0.8333, 0.1667, 0.2303], ["C", 0.1667, 0.6667, 0.2447], ["C", 0.3333, 0.0, 0.2447], ["C", 0.1667, 0.1667, 0.2447], ["C", 0.3333, 0.5, 0.2447], ["C", 0.5, 0.8333, 0.2447], ["C", 0.5, 0.3333, 0.2447], ["C", 0.6667, 0.6667, 0.2447], ["C", 0.8333, 0.0, 0.2447], ["C", 0.6667, 0.1667, 0.2447], ["C", 0.8333, 0.5, 0.2447], ["C", 0.0, 0.8333, 0.2447], ["C", 0.0, 0.3333, 0.2447], ["H", 0.1667, 0.6667, 0.2692], ["H", 0.3333, 0.0, 0.2692], ["H", 0.1667, 0.1667, 0.2692], ["H", 0.3333, 0.5, 0.2692], ["H", 0.5, 0.8333, 0.2692], ["H", 0.5, 0.3333, 0.2692], ["H", 0.6667, 0.6667, 0.2692], ["H", 0.8333, 0.0, 0.2692], ["H", 0.6667, 0.1667, 0.2692], ["H", 0.8333, 0.5, 0.2692], ["H", 0.0, 0.8333, 0.2692], ["H", 0.0, 0.3333, 0.2692], ["O", 0.3213, 0.8625, 0.724], ["N", 0.8103, 0.303, 0.9084], ["Hf", 0.1019, 0.9197, 0.7581], ["Hf", 0.3531, 0.0242, 0.6924], ["O", 0.7072, 0.9723, 0.796], ["Hf", 0.0599, 0.1145, 0.8126], ["O", 0.3534, 0.485, 0.8515], ["Sc", 0.155, 0.7181, 0.8201], ["O", 0.1801, 0.3173, 0.723], ["O", 0.9137, 0.938, 0.8349], ["O", 0.9047, 0.0303, 0.7126], ["Sc", 0.6332, 0.2421, 0.7554], ["N", 0.7308, 0.4344, 0.7227], ["O", 0.8341, 0.1862, 0.6647], ["O", 0.6312, 0.9079, 0.7313], ["N", 0.9994, 0.4979, 0.9578], ["O", 0.0063, 0.0054, 0.6613], ["N", 0.3467, 0.1868, 0.6681], ["O", 0.4904, 0.9856, 0.9637], ["Hf", 0.4075, 0.1934, 0.8159], ["O", 0.8379, 0.8285, 0.8937], ["N", 0.0196, 0.1639, 0.9044], ["O", 0.4521, 0.0764, 0.846], ["O", 0.2259, 0.0833, 0.7871], ["N", 0.6522, 0.0045, 0.8684], ["Hf", 0.725, 0.0044, 0.6922], ["O", 0.6639, 0.5013, 0.9057], ["Hf", 0.1598, 0.4247, 0.7573], ["Hf", 0.9469, 0.7386, 0.8692], ["Sc", 0.709, 0.72, 0.9314], ["O", 0.1731, 0.4671, 0.9047], ["O", 0.3302, 0.821, 0.9038], ["O", 0.8357, 0.6706, 0.663], ["Hf", 0.5253, 0.5036, 0.7648], ["O", 0.4705, 0.4607, 0.7229], ["O", 0.374, 0.8072, 0.7907], ["O", 0.3189, 0.6524, 0.9615], ["Hf", 0.9891, 0.8299, 0.6862], ["Hf", 0.5376, 0.962, 0.8195], ["O", 0.7466, 0.2833, 0.8338], ["O", 0.004, 0.5086, 0.6666], ["O", 0.1637, 0.8308, 0.9633], ["Sc", 0.6455, 0.1409, 0.9421], ["O", 0.6785, 0.8481, 0.6636], ["Hf", 0.4374, 0.7922, 0.7496], ["Hf", 0.5619, 0.5513, 0.8678], ["O", 0.0121, 0.4806, 0.7282], ["N", 0.0091, 0.2318, 0.8427], ["Hf", 0.9928, 0.3126, 0.9316], ["Sc", 0.9534, 0.3621, 0.8176], ["Hf", 0.3008, 0.9658, 0.8816], ["Sc", 0.8331, 0.0527, 0.7566], ["Sc", 0.8631, 0.0202, 0.8735], ["O", 0.3091, 0.6531, 0.6665], ["Sc", 0.1693, 0.6983, 0.9353], ["Hf", 0.5428, 0.3691, 0.6919], ["Hf", 0.8429, 0.3603, 0.6968], ["O", 0.5016, 0.1535, 0.9059], ["Sc", 0.7424, 0.4656, 0.819], ["N", 0.1676, 0.8328, 0.6678], ["Hf", 0.166, 0.6689, 0.7018], ["O", 0.3308, 0.1735, 0.9624], ["O", 0.5121, 0.0064, 0.6667], ["N", 0.2965, 0.6063, 0.7295], ["O", 0.4834, 0.1791, 0.7211], ["O", 0.9563, 0.5618, 0.8368], ["O", 0.8173, 0.6481, 0.9611], ["O", 0.6686, 0.8267, 0.962], ["N", 0.5135, 0.6472, 0.905], ["O", 0.1528, 0.5255, 0.8004], ["O", 0.9901, 0.6539, 0.9057], ["Hf", 0.3428, 0.5097, 0.9342], ["O", 0.362, 0.7738, 0.8435], ["O", 0.6846, 0.3395, 0.6637], ["O", 0.7485, 0.6165, 0.7796], ["O", 0.5438, 0.3427, 0.7842], ["O", 0.758, 0.6404, 0.8426], ["O", 0.8324, 0.3971, 0.781], ["O", 0.0607, 0.7451, 0.7819], ["O", 0.544, 0.3695, 0.8439], ["O", 0.833, 0.1677, 0.9625], ["O", 0.5777, 0.7256, 0.8392], ["O", 0.1719, 0.3356, 0.6638], ["Sc", 0.4914, 0.314, 0.9322], ["O", 0.332, 0.3268, 0.9082], ["Hf", 0.889, 0.5721, 0.7536], ["Sc", 0.4814, 0.7937, 0.8811], ["N", 0.5022, 0.5026, 0.6656], ["O", 0.767, 0.1864, 0.7258], ["O", 0.3255, 0.4279, 0.7828], ["O", 0.2381, 0.1891, 0.8413], ["O", 0.1641, 0.0165, 0.7153], ["Hf", 0.1421, 0.1208, 0.9361], ["Hf", 0.1811, 0.3107, 0.8728], ["Hf", 0.6639, 0.2007, 0.8742], ["O", 0.4957, 0.4925, 0.9613], ["O", 0.5406, 0.6915, 0.7783], ["O", 0.9924, 0.988, 0.9637], ["N", 0.6579, 0.3262, 0.96], ["N", 0.1405, 0.8559, 0.8504], ["Hf", 0.8292, 0.4894, 0.9321], ["O", 0.1758, 0.0007, 0.9068], ["Sc", 0.743, 0.7895, 0.8079], ["O", 0.9973, 0.2311, 0.7794], ["Sc", 0.1237, 0.1637, 0.6932], ["Sc", 0.3744, 0.6108, 0.8152], ["Sc", 0.3381, 0.4971, 0.6914], ["N", 0.1637, 0.3224, 0.9593], ["N", 0.0144, 0.7351, 0.7231], ["O", 0.9384, 0.9452, 0.7733], ["O", 0.5177, 0.0951, 0.7892]]}, "definitions": "The barrier for holes is the channel's valence edge less the insulator's, and that for electrons is the insulator's conduction edge less the channel's. By our own rule, the glass's valence edge passes over one filled level for every 20 anions, which in oxides usually puts it 0.2 to 0.7 eV under the highest, and with nitrogen can put it further. Its conduction edge passes over up to as many empty levels that are spread over fewer than ten atoms.", "run_times": ["r²SCAN and HSE06 on the channel's crystal (8 atoms): 8 s on 16 vCPUs (Intel Xeon).", "melt, quench and vibrations of the glass with PET-MAD, 6 runs (105 atoms): 1,985 to 2,296 s each on 4 vCPUs (AMD EPYC).", "r²SCAN relaxation of the glass in the DFT code, 6 runs (105 atoms): 165 to 854 s each on 16 vCPUs (AMD EPYC, Intel Xeon).", "levels of the glass in the DFT code, once with HSE06 and twice with dielectric-dependent PBE0, 6 runs (105 atoms): 443 to 799 s each on 16 vCPUs (AMD EPYC, Intel Xeon).", "melt and quench of the insulator on the channel with PET-MAD, 10 runs (279 atoms): 858 to 1,292 s each on 16 vCPUs (AMD EPYC, Intel Xeon).", "r²SCAN relaxation of the stack in the DFT code, 10 runs (375 atoms): 263 to 704 s each on 16 vCPUs (AMD EPYC, Intel Xeon)."]}